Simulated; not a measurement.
{"material": "amorphous SiO₂/largely crystalline HfO₂ with an oxide layer of La, at 10.9×10¹⁴ cations/cm²", "family": "thinner and thicker dipole layers between amorphous silica and largely crystalline hafnia", "design": {"dopant": "La", "codopant": null, "share": 50, "cations": 12}, "added_cations_1e14_per_cm2": {"La": 10.88}, "method": "Learned potentials made this structure. NEP89 quenched the two films, and PET-MAD relaxed them, and then, with every mass set to 25 u, melted the middle of the stack at 5000 K, held it at 3200 K for 4.5 ps, cooled it to 1400 K in 9 ps and then to 100 K, and relaxed it. r²SCAN at 500 eV (PAW, Γ point, dipole correction) then relaxed it for up to 12 steps, towards 0.12 eV/Å. Atoms tagged 0 stayed where the potentials put them, and those tagged 2 moved as one body. The undoped stacks' and crystalline oxides' values were calculated beforehand in the DFT code, with the same PAW files. A threshold shift is the vacuum step of a blank, which is the same stack with a layer of HfO₂, less this stack's. The blank's layer has as many cations as this one. What HSE06 adds to the blank is taken from a blank with eight. No cell was tested for whether bonds still join the silica to the hafnia.", "check_against_measurements": "At this dose the method failed its check. With La, Al and Y, mean shifts from the blank were 0.37 V off, where predicting no shift gives 0.29, though the three came out in the measured order. From the stack with no layer, which wasn't the check's zero, they were 0.20 V off. The measured values were interpolated or scaled from other doses, and the other elements and quantities are unchecked at this one. Measured with La alone, in other stacks: −55 mV for each 10¹⁴/cm² (Suarez-Segovia et al., IEEE Electron Device Letters), and −0.35 V from a cap of unknown dose (Sato et al., VLSI Symposium 2008).", "limits": "There is no silicon channel, gate metal or fixed charge, and the layer was put at the interface by hand. The potentials have no explicit long-range electrostatics. PET-MAD's energies favour large dipoles more than r²SCAN's do, so it probably exaggerates differences between layers. The slab's free faces can set its gap. The melt's height is fixed by an assumed volume for each oxide, which the added thickness mostly repeats.", "note": "This is one small glass. Its step scatters from glass to glass by 0.6 to 1.2 V, depending on the layer, so only the mean of many is a prediction. A state's shares are as the DFT code divides it among the atoms, and another division would give other shares.", "zero_of_the_shifts": "The blank only adds HfO₂ to HfO₂, which should shift nothing, yet its vacuum step lies 0.41 ± 0.05 V from that of the stack with no layer, for an unknown cause. So the zero of these shifts is unsure by about that much, and those from the blank were mostly more negative than the measured ones.", "threshold_shift_of_all_cells_V": {"mean": -0.911, "standard_error": 0.063, "cells": 128, "mean_from_the_stack_with_no_layer": -0.501}, "r2SCAN": {"vacuum_step_hafnia_less_silica_eV": -0.055, "slab_gap_eV": 3.989, "highest_filled_state_shares": {"O": 0.95, "Si": 0.0, "Hf": 0.04, "La": 0.01}, "lowest_empty_state_shares": {"O": 0.59, "Si": 0.16, "Hf": 0.0, "La": 0.24}, "threshold_shift_V": -1.231, "largest_force_left_eV_per_angstrom": 0.113, "dopants": {"La": {"effective_coordination_number": 5.19, "oxygen_bond_angstrom": 2.412, "share_of_its_oxygens_on_Si": 0.51, "share_of_its_oxygens_on_Hf": 0.37}}, "Si_O_Si_bridges": 40, "oxygens_on_one_Si": 16, "O_O_bonds": 0}, "structure_from_the_learned_potentials": {"cell_angstrom": [10.5, 10.5, 31.0], "elements": "O O Si Si Si Si O Si O O O Si O O O O O O O O Si Si Si Si O O O O O O O Si O O O O O O Si O Si O O O Si Si Si Si O O Si Si Si O O O Si O O O O O O Si Si Si O O O O O O Hf O O O Hf O Hf O O Hf Hf O Hf O O O O Hf O Hf Hf O O O O O O O O O O O O O O O O Hf O O Hf Hf O Hf O O O O Hf Hf Hf O Hf Hf Hf Hf O O O O O O Hf O O O O Hf Hf O O Hf La O O O La O O O O O La La La O O O La O La La O O O O O La O La La La", "tags": "010000111110011101010010010000100010011011011011111011111011000100110000112111222221222122211122112221212111111212222112121212211211222112112121111111111111111111111111111111", "positions_angstrom": [[1.488, 1.186, 6.959], [3.618, 1.477, 9.908], [5.208, 3.607, 6.303], [2.001, 6.512, 8.524], [0.108, 1.765, 7.654], [2.524, 10.424, 6.733], [9.62, 2.572, 11.631], [1.37, 9.302, 16.24], [3.896, 3.388, 11.746], [7.038, 5.384, 14.586], [0.639, 8.465, 20.42], [10.142, 4.735, 7.954], [2.964, 9.984, 8.252], [8.271, 6.874, 9.456], [4.721, 9.766, 10.315], [5.864, 9.424, 18.299], [0.076, 7.246, 5.16], [9.545, 8.934, 13.135], [6.92, 10.474, 6.172], [4.138, 7.854, 11.736], [5.449, 0.636, 6.506], [6.545, 5.991, 6.445], [4.151, 4.961, 11.62], [3.738, 6.014, 6.168], [5.057, 3.62, 7.92], [6.875, 4.422, 10.079], [7.717, 6.801, 5.689], [5.443, 2.107, 5.826], [2.614, 6.814, 5.336], [1.752, 9.341, 5.802], [2.299, 7.271, 9.866], [5.653, 4.68, 8.983], [9.348, 0.839, 7.144], [1.266, 7.563, 7.528], [6.822, 8.498, 10.73], [9.539, 5.99, 7.133], [3.376, 6.123, 7.753], [1.3, 8.166, 11.986], [8.245, 5.392, 10.112], [9.103, 8.836, 6.274], [5.422, 8.918, 11.492], [0.099, 1.604, 9.265], [10.342, 3.314, 7.173], [0.105, 8.363, 15.782], [5.4, 5.362, 14.446], [9.23, 7.217, 6.089], [3.16, 1.961, 11.397], [0.418, 4.17, 15.096], [4.525, 5.22, 10.049], [9.252, 4.45, 9.251], [0.195, 1.628, 10.888], [4.172, 0.146, 9.131], [2.626, 7.416, 11.427], [4.729, 6.592, 15.234], [8.769, 5.414, 11.63], [0.411, 0.174, 11.554], [10.41, 9.14, 11.824], [7.96, 9.428, 8.369], [1.592, 2.484, 11.159], [5.767, 9.407, 12.954], [6.523, 4.466, 5.877], [3.907, 4.44, 5.74], [3.986, 0.092, 5.986], [8.114, 8.478, 9.735], [1.427, 7.761, 5.911], [8.323, 10.082, 6.942], [5.255, 5.347, 12.742], [2.722, 5.801, 11.914], [5.176, 6.732, 5.978], [1.083, 5.178, 8.564], [6.45, 5.825, 8.096], [5.37, 0.556, 8.125], [7.516, 1.725, 21.693], [3.881, 8.455, 20.52], [7.521, 4.217, 24.018], [3.917, 3.134, 20.075], [5.77, 9.53, 20.464], [0.293, 0.665, 19.972], [7.522, 7.998, 25.397], [0.526, 6.751, 23.816], [4.021, 4.222, 24.028], [5.772, 5.333, 24.301], [4.019, 8.001, 25.403], [9.226, 5.591, 22.172], [5.772, 0.089, 24.31], [0.521, 4.222, 24.027], [9.271, 1.452, 25.79], [1.989, 4.754, 18.556], [2.27, 1.456, 25.797], [4.021, 2.752, 25.421], [5.771, 1.454, 25.787], [0.302, 6.989, 21.737], [7.52, 6.906, 21.657], [2.326, 2.981, 22.034], [2.271, 9.149, 25.834], [2.271, 3.901, 25.84], [4.373, 0.553, 19.964], [2.278, 0.409, 22.033], [9.268, 3.897, 25.839], [0.524, 9.476, 24.017], [4.013, 1.503, 23.834], [5.797, 5.548, 22.129], [2.27, 6.706, 25.781], [0.21, 5.817, 20.164], [7.52, 1.499, 23.832], [9.251, 2.854, 21.896], [7.5, 0.268, 20.29], [5.759, 2.854, 21.829], [4.166, 5.648, 20.131], [5.805, 4.236, 20.278], [7.517, 3.011, 20.044], [4.009, 6.752, 23.817], [7.629, 8.432, 17.842], [0.523, 7.999, 25.402], [5.773, 9.145, 25.829], [2.271, 0.095, 24.315], [7.521, 9.472, 24.011], [5.891, 8.092, 21.952], [9.222, 9.399, 18.33], [4.019, 9.476, 24.018], [9.295, 9.652, 20.419], [0.521, 2.752, 25.422], [3.998, 1.725, 21.679], [9.272, 6.702, 25.769], [0.567, 1.76, 21.723], [9.271, 5.332, 24.301], [2.271, 5.339, 24.306], [4.218, 6.897, 21.703], [5.707, 0.32, 22.175], [5.774, 3.898, 25.84], [7.468, 9.019, 15.86], [2.62, 9.499, 15.2], [5.769, 6.705, 25.768], [0.523, 1.504, 23.835], [7.521, 2.75, 25.418], [9.14, 8.16, 21.903], [9.348, 0.347, 22.16], [9.27, 9.142, 25.827], [2.263, 5.972, 22.015], [9.192, 4.273, 20.388], [9.273, 0.089, 24.31], [7.507, 8.212, 19.966], [7.519, 6.745, 23.814], [2.371, 4.434, 20.512], [7.612, 3.634, 12.941], [9.52, 4.222, 18.348], [1.898, 8.528, 17.604], [1.119, 5.243, 16.075], [8.834, 7.342, 14.69], [9.803, 4.933, 14.121], [10.197, 2.988, 15.951], [4.803, 3.976, 15.014], [4.865, 0.68, 15.842], [0.88, 0.373, 16.513], [0.317, 6.569, 17.896], [2.289, 9.802, 19.566], [2.904, 1.503, 14.938], [3.01, 2.577, 17.055], [7.694, 1.714, 17.22], [7.903, 2.39, 14.554], [0.505, 4.516, 12.085], [1.452, 3.535, 13.998], [4.999, 9.038, 15.098], [5.474, 1.417, 17.874], [9.518, 8.842, 10.476], [8.446, 6.699, 17.112], [3.295, 1.022, 12.644], [7.498, 5.533, 20.156], [0.626, 3.257, 20.267], [3.725, 4.777, 17.055], [5.754, 4.018, 18.136], [8.86, 0.662, 15.68], [0.802, 2.563, 18.008], [7.815, 4.02, 16.83]]}, "structure_after_r2SCAN": {"cell_angstrom": [10.5, 10.5, 31.0], "elements": "O O Si Si Si Si O Si O O O Si O O O O O O O O Si Si Si Si O O O O O O O Si O O O O O O Si O Si O O O Si Si Si Si O O Si Si Si O O O Si O O O O O O Si Si Si O O O O O O Hf O O O Hf O Hf O O Hf Hf O Hf O O O O Hf O Hf Hf O O O O O O O O O O O O O O O O Hf O O Hf Hf O Hf O O O O Hf Hf Hf O Hf Hf Hf Hf O O O O O O Hf O O O O Hf Hf O O Hf La O O O La O O O O O La La La O O O La O La La O O O O O La O La La La", "tags": "010000111110011101010010010000100010011011011011111011111011000100110000112111222221222122211122112221212111111212222112121212211211222112112121111111111111111111111111111111", "positions_angstrom": [[1.488, 1.186, 6.959], [3.645, 1.531, 9.798], [5.208, 3.607, 6.303], [2.001, 6.512, 8.524], [0.108, 1.765, 7.654], [2.524, 10.424, 6.733], [9.593, 2.491, 11.524], [1.46, 8.869, 15.884], [3.879, 3.389, 11.654], [7.126, 5.123, 14.365], [0.719, 8.154, 20.066], [10.142, 4.735, 7.954], [2.964, 9.984, 8.252], [8.313, 6.856, 9.434], [4.698, 9.779, 10.322], [5.911, 9.064, 17.972], [0.076, 7.246, 5.16], [9.52, 9.07, 13.203], [6.92, 10.474, 6.172], [4.044, 7.88, 11.749], [5.449, 0.636, 6.506], [6.545, 5.991, 6.445], [4.116, 4.963, 11.572], [3.738, 6.014, 6.168], [5.057, 3.62, 7.92], [6.88, 4.397, 10.05], [7.717, 6.801, 5.689], [5.443, 2.107, 5.826], [2.614, 6.814, 5.336], [1.752, 9.341, 5.802], [2.278, 7.285, 9.859], [5.653, 4.68, 8.983], [9.348, 0.839, 7.144], [1.266, 7.563, 7.528], [6.705, 8.375, 10.613], [9.539, 5.99, 7.133], [3.376, 6.123, 7.753], [1.171, 8.082, 11.97], [8.239, 5.385, 10.117], [9.103, 8.836, 6.274], [5.375, 8.868, 11.465], [0.086, 1.524, 9.232], [10.342, 3.314, 7.173], [0.259, 7.831, 15.482], [5.488, 5.127, 14.322], [9.23, 7.217, 6.089], [3.161, 1.969, 11.29], [0.517, 3.816, 14.881], [4.522, 5.254, 10.016], [9.262, 4.448, 9.258], [0.208, 1.564, 10.842], [4.172, 0.146, 9.131], [2.548, 7.402, 11.438], [4.846, 6.272, 15.256], [8.732, 5.391, 11.641], [0.461, 0.125, 11.515], [10.351, 9.148, 11.858], [7.96, 9.428, 8.369], [1.59, 2.442, 11.043], [5.836, 9.328, 12.893], [6.523, 4.466, 5.877], [3.907, 4.44, 5.74], [3.986, 0.092, 5.986], [8.062, 8.45, 9.726], [1.427, 7.761, 5.911], [8.323, 10.082, 6.942], [5.229, 5.357, 12.662], [2.679, 5.779, 11.871], [5.176, 6.732, 5.978], [1.083, 5.178, 8.564], [6.45, 5.825, 8.096], [5.37, 0.556, 8.125], [7.609, 1.42, 21.374], [3.962, 8.15, 20.212], [7.618, 3.93, 23.697], [4.02, 2.827, 19.784], [5.853, 9.221, 20.143], [0.397, 0.364, 19.634], [7.618, 7.711, 25.076], [0.623, 6.464, 23.495], [4.118, 3.935, 23.707], [5.868, 5.046, 23.981], [4.116, 7.714, 25.082], [9.322, 5.305, 21.862], [5.868, -0.198, 23.989], [0.618, 3.934, 23.707], [9.368, 1.165, 25.469], [2.074, 4.44, 18.328], [2.367, 1.17, 25.476], [4.118, 2.466, 25.1], [5.868, 1.167, 25.467], [0.392, 6.702, 21.416], [7.618, 6.616, 21.345], [2.426, 2.676, 21.755], [2.368, 8.862, 25.513], [2.368, 3.614, 25.52], [4.45, 0.24, 19.652], [2.367, 0.104, 21.715], [9.364, 3.61, 25.518], [0.621, 9.188, 23.697], [4.11, 1.216, 23.514], [5.894, 5.257, 21.814], [2.366, 6.419, 25.46], [0.279, 5.521, 19.868], [7.616, 1.212, 23.511], [9.341, 2.554, 21.604], [7.583, -0.034, 19.964], [5.853, 2.553, 21.532], [4.268, 5.346, 19.813], [5.912, 3.938, 19.997], [7.616, 2.712, 19.752], [4.106, 6.464, 23.496], [7.702, 8.094, 17.568], [0.62, 7.712, 25.081], [5.87, 8.858, 25.508], [2.368, -0.192, 23.994], [7.618, 9.185, 23.69], [5.984, 7.796, 21.625], [9.284, 9.104, 17.988], [4.116, 9.189, 23.697], [9.39, 9.356, 20.084], [0.618, 2.465, 25.101], [4.096, 1.418, 21.371], [9.369, 6.415, 25.448], [0.657, 1.446, 21.414], [9.368, 5.046, 23.98], [2.368, 5.052, 23.985], [4.312, 6.598, 21.384], [5.799, 0.019, 21.85], [5.871, 3.612, 25.519], [7.545, 8.692, 15.588], [2.671, 9.084, 14.809], [5.866, 6.418, 25.447], [0.62, 1.217, 23.514], [7.618, 2.463, 25.097], [9.234, 7.875, 21.576], [9.449, 0.048, 21.823], [9.367, 8.855, 25.506], [2.359, 5.68, 21.705], [9.287, 3.974, 20.106], [9.369, -0.198, 23.99], [7.604, 7.914, 19.658], [7.616, 6.458, 23.493], [2.48, 4.12, 20.256], [7.537, 3.315, 12.726], [9.622, 3.925, 18.054], [2.051, 8.189, 17.267], [1.3, 4.771, 15.907], [8.852, 7.033, 14.445], [9.895, 4.708, 14.043], [10.3, 2.577, 15.656], [4.946, 3.683, 14.767], [4.803, 0.336, 15.635], [0.913, -0.072, 16.12], [0.41, 6.225, 17.606], [2.384, 9.482, 19.233], [2.853, 1.118, 14.727], [3.057, 2.218, 16.824], [7.714, 1.4, 16.902], [7.98, 2.068, 14.255], [0.488, 4.445, 11.975], [1.487, 3.252, 13.702], [5.054, 8.712, 15.016], [5.504, 1.156, 17.613], [9.401, 8.86, 10.55], [8.538, 6.391, 16.807], [3.363, 0.932, 12.44], [7.595, 5.239, 19.852], [0.718, 2.962, 20.006], [3.808, 4.453, 16.858], [5.856, 3.696, 17.861], [8.944, 0.274, 15.384], [0.878, 2.271, 17.748], [7.901, 3.67, 16.541]]}, "run_times": ["melt and quench of 2 cells with the learned potential PET-MAD, 64 runs (174 atoms): 2,395 to 6,739 s each on 4 vCPUs (AMD EPYC, Intel Xeon).", "r²SCAN relaxation, 128 runs (174 atoms): 139 to 1,175 s each on 16 vCPUs (AMD EPYC, Intel Xeon).", "HSE06 single point, 4 runs (174 atoms): 492 to 1,382 s each on 16 vCPUs (AMD EPYC, Intel Xeon)."]}